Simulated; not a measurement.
{"film": "amorphous In–Ga–Zn oxide (In:Ga:Zn = 1:2:1)", "defect": "an oxygen vacancy", "method": "Plane-wave PAW DFT in VASP 6.6.1, with the potentials In_d, Ga_d_GW, Zn, O and H, at 450 eV, in a periodic amorphous cell of about 72 metal atoms, made self-consistent at the one k-point (¼, ¼, ¼). Each run begins with a rough one in PBEsol, which in a charged cell gives a BRMIX warning, as it starts from neutral atoms. Every run is a single point at a structure that r²SCAN relaxed in our DFT code, in a cell that a learned potential had quenched. A defect's structure is a minimum from a search about one site. It needn't be the lowest there, nor its charge the stable one. The cell has one defect for about 100 O, and a uniform background cancels any charge. Its O are matched to the perfect film's by the least movement, which also names any vacant site, and a distance from the defect is from the nearest of that site and its H. r²SCAN and LAK are meta-GGAs, and HSE06 is a screened hybrid. A shift is a core electron's binding energy, as XPS sees it, less its element's mean in the perfect cell. An initial-state shift has no hole, and is that of the depth of r²SCAN's 1s level, for the metals too. A shift with the hole comes from the cost in total energy of taking an electron from one atom's O 1s, In 3d, Ga 2p or Zn 2p shell and out of the cell, while the valence electrons relax, without spin, and the atoms and the other core electrons are held. That cost less the 1s level's depth is set against its mean over eight O, or two atoms of that metal, drawn at random from the perfect cell, and the difference is added to the initial-state shift. A defect's cell is aligned with the perfect one on the levels of the half of the atoms that lie furthest from the defect. The atoms described are any hydroxyl's O, the nearest metal to any H on metal and, where electrons are trapped, the nearby metal or pair of metals whose spheres gain most s electrons in r²SCAN. Beside an H, those must also match the metals that hold the electrons in our DFT code. If that leaves no O or no metal, the most changed one is added, which is that within 4 Å whose 1s level the defect moves most, up or down. In, Ga and Zn count as bonded to O within 2.65, 2.35 and 2.5 Å, and to H within 2.45, 2.2 and 2.25, and H to O within 1.3.", "film's_making": "The film is modelled by 8 cubic, periodic and stoichiometric cells of 171 atoms, with no surface and no hydrogen of their own. A learned potential cooled each from a melt, at 10 K/ps from 1,900 to 700 K, at no pressure. r²SCAN relaxed the cells to zero pressure, though a cube keeps a shear stress of about 1 GPa, and aged them: it put a vacancy (neutral, and +2) or a proton at each O, or a hydride beside each metal atom, relaxed, undid that and relaxed again, and kept any form that was over 0.04 eV lower with no O–O or metal–metal bond. A wider search can still find lower ones. A sputtered or ALD film isn't made so, and its structure may differ.", "known_errors": "An initial-state shift can have the wrong sign beside a defect: in our first 450 or so defects, r²SCAN's hole added 0.4 to 1.0 eV at a hydroxyl, and took 0.3 to 1.0 eV from a metal with trapped electrons, 0.2 ± 0.1 from a hydride's metal and 0.1 ± 0.2 from an O beside a vacancy. Beside a charged defect that was alone, with no free carriers, the shifts would be roughly 0.2 eV higher for each positive charge and lower for each negative one, which can be 100% of them, and that isn't added. The few drawn atoms leave the zero of the shifts with a hole unsure by about 0.04 eV, or 8% of a shift of 0.5 eV. In five defects' cells, a cutoff of 600 eV or four k-points moved r²SCAN's shifts by at most 0.01 eV, or 2% of their mean size. Between gases, such shifts were within about 5% of those of PySCF with all electrons, though each metal had only two or three gases. No larger cell was tried, and no second code has repeated a film.", "lab_check": "Against hydroxyls' measured O 1s shifts in eight crystalline hydroxides and oxyhydroxides, r²SCAN's were 14% (0.16 eV) off on average, mostly too small, which passes our bar of 25%. LAK's and HSE06's were 12% off. In amorphous InGaZnO₄, ZnGa₂O₄ and ZnAl₂O₄, seven separations of O 1s from a metal's line, less the same in that metal's own oxide, were 92% (0.23 eV) off in r²SCAN, which misses that bar, though the sources themselves scatter by 0.1 to 0.3 eV. The shifts of metal–metal bonds in GaSe and InSe had the right sign and were 33% too small, but are too few for a test. No shift at a vacancy or a hydride was checked.", "series": "XPS shifts: oxygen vacancies in amorphous In–Ga–Zn oxide (In:Ga:Zn = 1:2:1)", "cell": {"name": "cell 2, site 124, from a later search", "atoms_with_no_defect": "In18 Ga36 Zn18 O99", "side_Å": 12.88, "film's_density_g/cm³": 5.66}, "charge": "+2", "metals_about_the_vacant_site_in_the_perfect_film": "In2GaZn", "atoms_within_4_Å_of_the_defect_or_described_below,_by_their_numbers_in_this_cell,_xyz_in_Å": "the vacant site: 0.00 0.00 0.00; O 141: 0.63 -0.60 1.92; Ga 36: -0.60 -1.72 1.09; In 9: 0.53 1.42 1.67; O 75: -0.93 2.24 0.46; O 134: -2.18 -1.00 0.65; Zn 60: -2.49 0.84 0.30; O 104: 0.42 -2.62 -0.10; O 118: 0.60 -1.05 -2.73; O 77: 2.46 1.55 0.93; O 137: -2.19 -0.52 -2.11; In 5: 1.99 -1.88 -1.50; O 105: 2.19 1.23 -2.03; O 129: -0.56 1.98 -2.55; Zn 70: 2.48 -1.21 1.78; Ga 32: -0.45 3.10 -1.13; Ga 31: 0.60 0.74 -3.33; O 152: 3.27 -1.47 0.00; Ga 19: 2.62 2.41 -0.71; O 103: -3.07 1.83 -1.26; Ga 42: -1.18 -1.55 -3.29; O 92: -2.77 1.51 2.20; O 149: -0.96 -2.70 2.64; Ga 25: -2.32 1.19 -2.93", "atoms": [{"line": "O 1s of atom 75", "is": "the most changed O within 4 Å", "neighbours_(and_how_many_O_each_metal_has)": "Ga at 1.88 Å (4 O), In at 2.07 Å (4 O), Zn at 2.09 Å (4 O), Ga at 2.11 Å (5 O)", "from_the_defect_Å": 2.47, "in_the_perfect_film": "Ga at 1.85 Å (4 O), Ga at 1.96 Å (5 O), Zn at 2.08 Å (5 O), In at 2.19 Å (5 O)", "moved_from_there_Å": 0.24, "initial-state_shift_in_r²SCAN_eV": 0.85, "of_which_the_change_from_the_perfect_film_eV": 0.63, "shift_with_the_hole_eV": {"r²SCAN": 0.84, "LAK": 0.85, "HSE06": 0.88}}, {"line": "In 3d of atom 9", "is": "the most changed metal within 4 Å", "neighbours": "O at 2.03, 2.05, 2.07 and 2.07 Å; nearest metal Zn at 3.27 Å", "from_the_defect_Å": 2.26, "in_the_perfect_film": "O at 2.07, 2.10, 2.11, 2.13 and 2.19 Å; nearest metal Zn at 2.97 Å", "moved_from_there_Å": 0.2, "initial-state_shift_in_r²SCAN_eV": 0.53, "of_which_the_change_from_the_perfect_film_eV": 0.53, "shift_with_the_hole_eV": {"r²SCAN": 0.57, "LAK": 0.55, "HSE06": 0.62}}], "other_atoms_within_4_Å": {"columns": "the atom (and its neighbours), its distance from the defect in Å, its initial-state shift in r²SCAN, and the change in that from the perfect film, in eV", "rows": ["O 141 (InGaZn, was InGaZn2) 2.11 0.53 0.51", "Ga 36 (4 O, was 5 O) 2.13 -0.08 0.19", "O 134 (GaZn2, was InGaZn2) 2.48 0.01 0.22", "Zn 60 (4 O, was 5 O) 2.64 0.16 0.15", "O 104 (In2Ga) 2.66 0.14 0.27", "O 118 (InGa2) 2.98 0.02 -0.18", "O 77 (InGa2) 3.05 0.33 0.14", "O 137 (InGa2) 3.09 -0.46 -0.03", "In 5 (5 O) 3.12 0.43 0.41", "O 105 (InGa2, was In2Ga) 3.23 -0.12 -0.30", "O 129 (Ga3) 3.27 0.22 -0.14", "Zn 70 (4 O) 3.28 0.48 0.00", "Ga 32 (4 O) 3.33 0.32 0.04", "Ga 31 (5 O, was 4 O) 3.47 -0.05 -0.27", "O 152 (InGaZn) 3.59 0.20 0.18", "Ga 19 (4 O) 3.63 0.22 -0.08", "O 103 (Ga2Zn) 3.79 -0.15 -0.10", "Ga 42 (5 O) 3.83 -0.24 -0.18", "O 92 (Ga2Zn) 3.84 0.01 0.17", "O 149 (Ga2Zn) 3.90 0.40 0.55", "Ga 25 (5 O) 3.93 -0.32 -0.20"]}, "initial-state_shifts_in_r²SCAN_of_the_cell's_98_O": {"mean_change_from_the_perfect_film_of_the_13_within_4_Å_eV": 0.15, "greatest_eV": {"here": 0.86, "at_the_same_sites_in_the_perfect_film": 0.82}, "number_over_+0.8_eV": {"here": 5, "at_the_same_sites_in_the_perfect_film": 1}}, "rough_addition_to_the_shifts_beside_the_defect_if_it_were_alone,_with_no_background_or_free_carriers,_as_a_point_charge_in_the_film's_calculated_static_permittivity_eV": 0.42, "mean_seconds_for_one_hole_on_16_vCPUs,_with_the_last_two_starting_from_r²SCAN's_orbitals": {"the start in PBEsol": 316, "r²SCAN": 529, "LAK": 604, "HSE06": 2789}, "run_times": ["r²SCAN ground state, with core levels and field gradients, in VASP, 2 runs (170 to 171 atoms): 745 to 1,120 s each on 16 vCPUs (AMD EPYC, Intel Xeon).", "single points with a core hole in r²SCAN, then LAK, then HSE06, in VASP, 2 runs (170 atoms): 3,962 to 4,517 s each on 16 vCPUs (AMD EPYC, Intel Xeon).", "LAK ground state, with core levels and field gradients, in VASP (170 atoms): 783 s on 16 vCPUs (Intel Xeon).", "HSE06 ground state, with core levels and field gradients, in VASP (170 atoms): 3,264 s on 16 vCPUs (Intel Xeon)."]}